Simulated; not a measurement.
{"formula": "K4(CO3)2·3H2O", "space_group": "C2/c", "property": "large polarons", "method": {"name": "r²SCAN+rVV10, by Fröhlich's model and Feynman's solution of it, from the band masses, the Born charges and the vibrations at Γ, with the response to a field in r²SCAN", "program": "dft", "known_error": "In our tests on six simple semiconductors and halides, the electrons' coupling lay within 20% of the value that follows from measurements in five (listed by Devreese, arXiv:cond-mat/0004497) and was half of it in CuCl (whose measured phonon we took from memory), and holes, edges of d or f bands and compounds of Pb, Bi or Po weren't tested."}, "notes": ["Masses are in electron masses, at the polar phonons' energy from each band edge, and α is the Fröhlich coupling. The model leaves out short-range forces, which can trap a carrier whatever its α.", "Here k is in the reciprocal vectors of the cell that is given.", "The remaining notes are on the crystal's structure and ground state.", "The gap in r²SCAN+rVV10 is typically 20 to 30% too narrow, by our tests."], "caution": "Some of these results are doubtful; see the notes after them.", "structure": {"cell": {"a": 11.743, "b": 13.552, "c": 7.032, "beta": 120.51}, "sites": [["K", "4e", 0, 0.1135, 0.25], ["K", "4e", 0, 0.8159, 0.25], ["K", "8f", 0.1448, 0.3506, 0.5434], ["H", "8f", 0.0689, 0.453, 0.8481], ["H", "8f", 0.1771, 0.0275, 0.6287], ["H", "8f", 0.2128, 0.0721, 0.0478], ["C", "8f", 0.1913, 0.3249, 0.1509], ["O", "4e", 0, 0.4998, 0.25], ["O", "8f", 0.1047, 0.2693, 0.1546], ["O", "8f", 0.1478, 0.041, 0.08], ["O", "8f", 0.1748, 0.3566, 0.9643], ["O", "8f", 0.2033, 0.1506, 0.6663]], "relaxed_in": "r²SCAN+rVV10", "starting_structure": "a measured one from the Crystallography Open Database"}, "values": {"electron_frohlich_coupling": 4.78, "electron_polaron_binding_meV": 201, "electron_polaron_mass_m_e": 2.3, "hole_frohlich_coupling": 15.4, "hole_polaron_binding_meV": null, "hole_polaron_mass_m_e": null, "mean_longitudinal_polar_phonon_meV": 39}, "ground_state": {"method": "r²SCAN+rVV10", "program": "dft", "energy_above_hull_meV_per_atom": 0, "magnetic_order": "none"}, "notes_on_the_results": {"notes": ["ε∞ is 2.29 and ε₀ is 6.38, and 1/ε∞ − 1/ε₀, as a mean over directions, is 0.278. The longitudinal polar modes that screen most lie between 15 and 188 meV. One mean stands for them only roughly.", "Electrons, at Γ: the conductivity mass is 0.65, and α uses ⟨√m⟩² = 0.65. Summed over the polar modes, α is 4.78, and with a mean phonon of 39 meV the length √(ħ/2mω) is 12.2 Å. The polaron is bound by 201 meV, and its mass is 2.3.", "Holes, at the zone-boundary point k = (0, 1, 0): the conductivity mass is 6.3, and α uses ⟨√m⟩² = 6.5. Summed over the polar modes, α is 15.35, and with a mean phonon of 39 meV the length √(ħ/2mω) is 3.9 Å. The polaron is bound by 1080 meV, and its mass is 6300. The polaron's binding and mass count as no value, since so strongly coupled a carrier may well trap itself and hop, which a large polaron's model doesn't describe.", "The lowest vibration at Γ, at 33 cm⁻¹, is too near zero to tell whether the crystal would distort."]}, "run_times": {"this_property": ["r²SCAN+rVV10 finite-difference Γ-point phonons with their ground state (42 atoms, 24 k-points): 7.3 min on 16 vCPUs (Intel Xeon).", "r²SCAN DFPT permittivity and Born charges with their ground state (42 atoms, 24 k-points, further k-points of its own for the field's response): 17 s on 16 vCPUs (AMD EPYC).", "r²SCAN+rVV10 single point with band energies, 2 runs (42 atoms, 24 k-points, bands at 105 k-points): 24 to 43 s each on 16 vCPUs (Intel Xeon).", "Together these used 2.3 vCPU-hours."]}}